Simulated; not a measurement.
{"formula": "CsAuBr3", "space_group": "I4/mmm", "property": "the band gap as a Kohn–Sham gap plus an explicit derivative discontinuity", "method": {"name": "the GLLB-SC potential, starting from the crystal as relaxed in r²SCAN+rVV10", "program": "GPAW 26.7.0", "run_in": "GLLB-SC", "in_general": "Kuisma and colleagues' potential (2010) models exact exchange, and jumps when an electron is added. It runs self-consistently on the ground state's structure, in any antiferromagnetic order, without spin–orbit coupling. Against measured gaps (Tran and Blaha's list, 2017), at measured cells, ours err by 0.35 eV without bias for 29 common s–p semiconductors. They average 0.8 eV too high for 19 wide-gap insulators, and 0.9 too low for four copper(I) compounds. GPAW gives the levels and the discontinuity, and our own scripts find the band edges. Any check in JDFTx uses pseudopotentials from an atomic solver of our own, since it can't read GPAW's files."}, "structure": {"cell": {"a": 7.677, "c": 11.26}, "sites": [["Cs", "4d", 0, 0.5, 0.25], ["Au", "2a", 0, 0, 0], ["Au", "2b", 0, 0, 0.5], ["Br", "4e", 0, 0, 0.2174], ["Br", "8h", 0.2704, 0.2704, 0]], "relaxed_in": "r²SCAN+rVV10", "starting_structure": "a calculated one from the Materials Project"}, "values": {"band_gap_in_GLLB-SC_in_eV": 0.7, "excess_of_the_least_direct_gap_over_the_band_gap_in_GLLB-SC_in_eV": 0.04}, "notes_on_the_results": {"notes": ["Band gap in GLLB-SC, by GPAW, on the structure that r²SCAN+rVV10 gave: 0.70 eV, indirect, from a point near k = (0.42, 0, 0.02) to a point near k = (0.5, 0, 0.12). At their nearest, the two edges' k-points lie 0.09 Å⁻¹ apart. The least direct gap is 0.74 eV, at a point near k = (0.45, 0, 0.05). Here k is in the reciprocal axes of the conventional cell.", "The Kohn–Sham levels lie 0.50 eV apart, and the derivative discontinuity raises the empty ones by 0.21 eV.", "Band gap in r²SCAN+rVV10 itself, by our DFT code in the ground state: 0.42 eV, indirect, from a point near k = (0.4, 0, 0) to a point near k = (0.49, 0, 0.08)."]}, "run_times": {"this_calculation": ["GPAW, GLLB-SC ground state and band-edge search (10 atoms, 75 k-points): 4.8 min on 16 vCPUs (Intel Xeon)."]}}